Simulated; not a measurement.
{"formula": "LiCoGeO4", "space_group": "Imma", "property": "relaxed structure and formation energy", "method": {"name": "r²SCAN+U (U = 2.3 eV on Co)", "program": "dft", "known_error": "On oxides and halides with a U in our tests, it missed measured formation enthalpies by 0.03 eV per atom and volumes by 1% on average. Its competing phases and elements may have used any of our builds. Put on one zero, their energies agreed within 0.13 meV per atom in nine of ten, but about one magnetic run in fifty ended in another state."}, "notes": ["A learned potential took the relaxation's first steps, and DFT finished it. No distortion of lower symmetry was looked for, except any that an order of spins or orbitals brings, so the crystal may be unstable against one.", "The hull is built from a list of measured and predicted phases of these elements, in the same method. Most of those were relaxed by a learned potential and then loosely by DFT, which in a few left the potential's cell as it was.", "The energies of the metals with a U, and of O₂, F₂ and Cl₂, each have a shift that is fitted to measured formation enthalpies.", "A label such as O1 counts that element's sites, in the structure's order.", "The formation energy is relative to bcc Li, Co's fitted energy, diamond Ge and O₂'s fitted energy.", "In a compound of low-spin Fe, Co or Ni without moments, the gap in r²SCAN+U can be too wide as well as too narrow."], "values": {"formation_energy_eV_per_atom": -1.845, "energy_above_hull_meV_per_atom": 0, "band_gap_eV": 3.07, "gap_is_direct": false, "least_direct_gap_eV": 3.27, "density_g_per_cm3": 5.16, "volume_Å3_per_atom": 9.31, "magnetic_order": "none", "dimensions_of_bonding": 3, "is_polar": false, "nearest_neighbours_Å": {"Ge–O": 1.87, "Co–O": 1.92, "Li–O": 1.92}, "neighbours": {"Li": "4 O (2 at 1.92 and 2 at 1.93 Å) [LiO₄ tetrahedron]", "Co": "6 O (4 at 1.92 and 2 at 1.93 Å) [CoO₆ octahedron, angles 83 to 97°]", "Ge": "6 O (2 at 1.87 and 4 at 1.92 Å) [GeO₆ octahedron, angles 84 to 96°]", "O1": "1 Ge at 1.87 Å, 2 Co at 1.92 Å and 1 Li at 1.93 Å", "O2": "1 Li at 1.92 Å, 2 Ge at 1.92 Å and 1 Co at 1.93 Å"}, "shortest_distances_of_other_pairs_Å": {"Co–Ge": 2.84, "Co–Co": 2.85, "Ge–Ge": 2.86, "Li–Ge": 3.31, "Li–Co": 3.34, "Li–Li": 3.46}, "lowest_mixture_of_other_formulas": [{"formula": "Li2Co3GeO8", "space_group": "P4_32_12", "share_of_atoms": 0.5, "formation_energy_eV_per_atom": -1.626, "structure_is_by_analogy": true}, {"formula": "Li2CoGe3O8", "space_group": "P2_13", "share_of_atoms": 0.5, "formation_energy_eV_per_atom": -1.981, "structure_is_from": "the Materials Project"}], "energy_above_that_mixture_meV_per_atom": -42}, "structure": {"cell": {"a": 5.694, "b": 5.714, "c": 8.015}, "sites": [["Li", "4e", 0, 0.25, 0.6271], ["Co", "4c", 0.25, 0.25, 0.25], ["Ge", "4a", 0, 0, 0], ["O", "8h", 0, 0.0259, 0.2332], ["O", "8i", 0.2246, 0.25, 0.0104]], "relaxed_in": "r²SCAN+U (U = 2.3 eV on Co)", "before_relaxation": {"source": "a guess, made by putting other elements into another crystal's structure, and relaxing or resizing it with learned potentials", "space_group": "Imma", "cell": {"a": 5.692, "b": 5.719, "c": 8.015}, "sites": [["Li", "4e", 0, 0.25, 0.6263], ["Co", "4c", 0.25, 0.25, 0.25], ["Ge", "4a", 0, 0, 0], ["O", "8h", 0, 0.026, 0.2338], ["O", "8i", 0.2246, 0.25, 0.0106]]}}, "notes_on_the_results": {"notes": ["Through its 4 O, Li shares corners with 6 Co and 6 Ge. Through its 6 O, Co shares edges with 2 Co and 4 Ge, and corners with 6 Li. Through its 6 O, Ge shares edges with 4 Co and 2 Ge, and corners with 6 Li.", "Another structure of this formula, one from the Materials Project in space group Pc, lies 165 meV per atom above the crystal.", "The relaxed crystal is itself among the listed phases, one built by analogy with a form of LiRhGeO₄.", "This is the lowest state found from six collinear starts. With the two compared states relaxed and with the full k-points, this state lies 729 meV per Co below parallel spins. Of the final runs with clear moments, the lowest is antiferromagnetic, with moments of up to 3.0 μB, and lies 710 meV per Co above the ground state.", "Occupations of the d shells' natural orbitals, out of 1 for each spin, with U = 2.3 eV on Co: Co, 0.99 × 3, 0.33 × 2 in both spins.", "A run that starts from free atoms' orbitals, with high parallel spins, ends instead in another insulating state with moments of 3.0 μB. That lies 166 meV per atom above the lowest state that a search of the orbitals finds, with both on a starting guess that a learned potential had relaxed and DFT hadn't.", "The band gap is indirect, from a point near k = (0.4, 0.48, 0.1) to the zone-boundary point k = (0, 0, 1). The least direct gap lies at a point near k = (0.44, 0.5, 0). Here k is in the reciprocal axes of the conventional cell."]}, "run_times": {"relaxation_and_ground_state": ["The learned potential PET-OMat, first guess at the structure, which DFT may not use (14 atoms): 9 s on 4 vCPUs (AMD EPYC).", "r²SCAN+U single point, 8 runs (14 atoms): from 9 s (48 k-points, light settings) to 28 s (5×5×5 k-mesh, spin-polarised, light settings) on 4 vCPUs (Intel Xeon), summing to 2.4 min.", "r²SCAN+U single point, 5 runs (spin-polarised): from 13 s (28 atoms, 64 k-points, light settings) to 20 s (28 atoms, 150 k-points) on 16 vCPUs (Intel Xeon), summing to 73 s.", "r²SCAN+U search for the lowest filling of the orbitals, 2 runs (14 atoms, spin-polarised, light settings): 2.4 min (3×3×3 k-mesh) and 3.8 min (16 k-points) on 4 vCPUs (Intel Xeon).", "r²SCAN+U relaxation (14 atoms, 4×4×4 k-mesh, 6 steps): 22 s on 4 vCPUs (Intel Xeon).", "r²SCAN+U relaxation, 2 runs (spin-polarised, 7 steps): 25 s (14 atoms, 5×5×5 k-mesh) and 26 s (28 atoms, 36 k-points) on 16 vCPUs (Intel Xeon).", "r²SCAN+U single point with band energies (14 atoms, 300 k-points, bands at 96 k-points): 14 s on 16 vCPUs (Intel Xeon).", "r²SCAN+U single point with band energies, 2 runs (14 atoms, 300 k-points): 27 s (bands at 44 k-points) and 29 s (bands at 34 k-points) on 4 vCPUs (Intel Xeon).", "Together these used 77 vCPU-minutes."]}}